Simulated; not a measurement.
{"formula": "LaCoSi3", "space_group": "I4mm", "property": "orbital make-up of the electronic states", "method": {"name": "r²SCAN, with Löwdin's projections of the states", "program": "our DFT code", "known_error": "In our tests on 61 crystals, our DFT code and VASP agreed within 0.05 eV on a centre and 1 point on a share nine times in ten, but another choice of orbitals often changes a share by 10 to 60% of itself, and typically moves a centre by 0.1 eV, or by 0.3 for an early metal's d and 0.7 for a metal's p."}, "notes": ["Our DFT code projects the states on free atoms' orbitals, made orthogonal by Löwdin's method, and our own script averages over energy, so counts and shares are approximate.", "A shell's centre is the mean energy of the middle 80% of its filled states, over all its element's atoms, and its marks are the means around their 10% and 90% points. Its count includes its share of the bonds, so a formally empty shell has one too.", "Energies are from the Fermi level, and states are counted down to −12 eV, or −17 for La 5d and Si 3p. A shell may have gaps between its marks, so its centre is a mean and needn't be a level. Weight in a distant band can pull a mark far out, and the centre too.", "Densities of states are of both spins, and are converged to about 5%, except beside narrow peaks and in dips. Those at the Fermi level are averaged over about 0.1 eV, so beside a steep edge they take in its tail.", "The rest of the states lies in shells that aren't named, such as most elements' outer s, or in no orbital, as between the atoms. Most metals' empty p shells aren't projected on, so their neighbours' counts and shares take in part of that weight.", "The d shell of La is wide enough to take in part of the neighbours' states, so its weight in the filled states and at the Fermi level can be too high.", "The f shell of La is empty in the free atom, so its count is mixed in from other states, and its weight in the filled states and at the Fermi level depends much on the projection."], "values": {"filled_shells": {"La 5d": {"electrons_per_atom": 2.4, "centre_eV": -3.5, "lower_mark_eV": -8.7, "upper_mark_eV": -0.9}, "La 4f": {"electrons_per_atom": 0.2, "centre_eV": -1.96, "lower_mark_eV": -5.8, "upper_mark_eV": -0.3}, "Co 3d": {"electrons_per_atom": 8.0, "centre_eV": -1.99, "lower_mark_eV": -3.7, "upper_mark_eV": -0.9}, "Si 3p": {"electrons_per_atom": 2.7, "centre_eV": -3.82, "lower_mark_eV": -9.1, "upper_mark_eV": -1.2}}, "states_at_the_fermi_level_per_eV_per_atom": 0.37, "mean_states_per_eV_per_atom_in_ranges_from_the_fermi_level": {"−1.5 to 0 eV": 0.59, "−0.3 to 0 eV": 0.34, "0 to 0.3 eV": 0.37, "0 to 1.5 eV": 0.36}, "shares_at_the_fermi_level_percent": {"Si 3p": 38, "Co 3d": 29, "La 5d": 12, "La 4f": 6, "the rest": 15}, "states_at_the_fermi_level_per_eV_per_atom_of_its_element": {"La 5d": 0.22, "La 4f": 0.11, "Co 3d": 0.54, "Si 3p": 0.23}}, "structure": {"cell": {"a": 4.167, "c": 9.641}, "sites": [["La", "2a", 0, 0, 0], ["Co", "2a", 0, 0, 0.3428], ["Si", "2a", 0, 0, 0.5795], ["Si", "4b", 0, 0.5, 0.2434]], "relaxed_in": "r²SCAN", "starting_structure": "a calculated one from the Materials Project"}, "ground_state": {"method": "r²SCAN", "program": "our DFT code", "energy_above_hull_meV_per_atom": 0, "magnetic_order": "none"}, "notes_on_the_results": {"notes": ["Within 1.5 eV of the Fermi level the density of states, per eV and atom and averaged over about 0.1 eV, is highest (1.28) at −1.20 eV. It stays above half of that from −2.38 to −1.07 eV. Within 1.5 eV of the Fermi level it is lowest (0.24) at +0.80 eV."]}, "run_times": {"this_property": ["Our DFT code, r²SCAN single point with density of states (5 atoms, 9×9×9 k-mesh, 17×17×17 k-mesh for the density of states): 41 s on 4 vCPUs (Intel Xeon)."]}}